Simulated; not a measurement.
{"formula": "Bi2Se2ICl", "space_group": "P3m1", "property": "refractive index and optical absorption", "method": {"name": "r²SCAN+rVV10 by independent particles, moved to HSE06's gap, without excitons, local fields, phonons or spin–orbit coupling", "program": "dft", "known_error": "In our test on PbTe, whose gap spin–orbit coupling nearly closes, this method falsely made it a solar cell of 28% efficiency."}, "notes": ["Local fields would lower the index and the absorption most for light polarised perpendicular to its layers. In our tests on four layered semiconductors, that index less the one within the layers was 0.2 to 0.6 too high, so a large birefringence may be half the real one, and a small one many times too small or of the wrong sign. If p, d or f levels of Bi and I form a band edge, spin–orbit coupling mixes them, which can brighten a weak or forbidden transition, though not one that parity forbids, and can shrink the spread between polarisations.", "The onsets share the error of HSE06's gap. In our tests on 56 compounds of Tl, Pb or Bi, HSE06 without spin–orbit coupling missed the measured gap by 0.5 eV on average, and was usually too wide.", "The remaining notes are on the crystal's structure and ground state.", "The ground state's two gaps alone don't show whether spin–orbit coupling has inverted the bands.", "Without spin–orbit coupling, the gap in r²SCAN+rVV10 of a compound of Pb, Bi or Po can be far wider than the real one, as it is in PbTe and Bi₂Te₃.", "With spin–orbit coupling a gap in r²SCAN+rVV10 is usually too narrow, unless the bands are inverted, so it needn't be nearer the real one than the gap without."], "caution": "Some of these results are doubtful; see the notes after them.", "values": {"refractive_index_at_long_wavelengths": 2.97, "electronic_permittivity": 8.8, "refractive_index_at_589_nm": 3.43, "refractive_index_at_589_nm_by_polarisation": {"across c": 3.56, "along c": 3.15}, "birefringence_at_long_wavelengths": 0.22, "birefringence_at_589_nm": 0.403, "abbe_number": null, "onset_of_direct_absorption_at_1_per_μm_eV": 1.76, "onset_above_band_gap_eV": 0.18, "onset_of_direct_absorption_at_10_per_μm_eV": 2.57, "direct_absorption_at_589_nm_per_μm": 1.6, "efficiency_of_an_ideal_solar_cell_0.5_μm_thick_by_direct_absorption_percent": 22.2}, "structure": {"cell": {"a": 4.159, "c": 12.87}, "sites": [["Bi", "1a", 0, 0, 0], ["Bi", "1b", "1/3", "2/3", 0.4663], ["Se", "1a", 0, 0, 0.3485], ["Se", "1b", "1/3", "2/3", 0.8809], ["I", "1c", "2/3", "1/3", 0.6357], ["Cl", "1c", "2/3", "1/3", 0.131]], "relaxed_in": "r²SCAN+rVV10", "starting_structure": "a calculated one from the Open Quantum Materials Database"}, "ground_state": {"method": "r²SCAN+rVV10", "program": "dft", "energy_above_hull_meV_per_atom": 19, "magnetic_order": "none"}, "notes_on_the_results": {"notes": ["Spin–orbit coupling takes much of HSE06's gap, so this spectrum, which lacks it, may be far from the real one.", "Every transition is moved up by 0.30 eV, which makes the least direct gap 1.68 eV, as in HSE06. The band gap in HSE06 is 1.57 eV, and without phonons nothing is absorbed between the two.", "The transition across r²SCAN+rVV10's least direct gap, at Γ, is weak: its Kane energy 2|p|²/m is 0.37 eV, as a mean over polarisations (0.00 across c and 1.1 along c). The first transition at that point whose mean Kane energy is 1 eV or more lies 1.30 eV higher.", "Some polarisation reaches 1 per μm at 1.69 eV, and at 1.84 eV all of them do, a spread of 0.15 eV. By axis, it is first reached at 1.84 eV across c and 1.69 eV along c.", "Up to 9 eV, the mean ε₂, smoothed by 0.1 eV, has peaks of 16 at 3.8 eV, 18 at 4.6 eV and 2.4 at 7.7 eV.", "Light of 589 nm lies above the direct gap, so the index there is the real part of a complex one, which we haven't tested and which can change fast with the wavelength. The mean index rises by 0.7124 from 656 to 486 nm, for an Abbe number of 3.4, which doesn't count, since the crystal absorbs at or near those wavelengths.", "Sunlight (AM1.5G) offers 26.4 mA/cm² above the band gap of 1.57 eV, of which a film 500 nm thick on a mirror, with no reflection at its front, absorbs 19.0 by direct transitions. With only the radiative loss of a perfect absorber with that gap, a film's efficiency would be 22.2%.", "Spin–orbit coupling, which is left out, narrows the least direct gap by 0.84 eV, and may move the onsets by as much. The absorption at 589 nm could then be much stronger. A solar cell's efficiency could be far from this one."]}, "run_times": {"this_property": ["HSE06 single point with band energies (6 atoms, 144 k-points, bands at 2 k-points): 75 s on 16 vCPUs (Intel Xeon).", "r²SCAN+rVV10 single point with independent-particle optics (6 atoms, 144 k-points, 77 bands, k·p interpolation between the k-points): 41 s on 4 vCPUs (Intel Xeon).", "r²SCAN+rVV10 single point with independent-particle optics (6 atoms, 144 k-points, 1 k-point for the optics, 11 empty bands): 31 s on 4 vCPUs (Intel Xeon).", "Together these used 25 vCPU-minutes."]}}